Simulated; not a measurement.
{"formula": "CH3O3", "space_group": "P2_1/c", "property": "spin–orbit splittings at the band edges", "method": {"name": "r²SCAN with spin–orbit coupling", "program": "dft", "known_error": "In our tests on 11 semiconductors with no atom heavier than tellurium, r²SCAN's split-off energies were typically 5% under the measured ones (in Carrier and Wei, arXiv:cond-mat/0403409), while its gaps are usually too narrow, and its spin splittings have had only one test against measurement (Sakano et al., arXiv:1205.3005)."}, "notes": ["The bands, and so the gap, were made self-consistent with spin–orbit coupling, with no atom moved.", "The crystal has an inversion, which with time reversal keeps every level twofold, so no band's spins are split.", "Coordinates of k are in the reciprocal axes of the conventional cell.", "The remaining notes are on the crystal's structure and ground state.", "In a crystal of molecules, the gap in r²SCAN+rVV10 was typically 35 to 45% narrower than by G₀W₀ in our tests."], "values": {"r²SCAN_gap_without_the_coupling_eV": 3.83, "r²SCAN_gap_with_the_coupling_eV": 3.83, "valence_top_at": "zone-boundary point k = (0.5, 0, 0)", "conduction_bottom_at": "zone-boundary point k = (0.5, 0, 0)", "valence_spin_splitting_meV": 0, "valence_spin_splitting_coefficient_α_eV_Å": 0, "conduction_spin_splitting_meV": 0, "conduction_spin_splitting_coefficient_α_eV_Å": 0}, "structure": {"cell": {"a": 6.061, "b": 3.359, "c": 11.635, "beta": 104.27}, "sites": [["C", "4e", 0.0977, 0.0616, 0.053], ["H", "4e", 0.2056, 0.0322, 0.2277], ["H", "4e", 0.3104, 0.207, 0.391], ["H", "4e", 0.4971, 0.5359, 0.8508], ["O", "4e", 0.0673, 0.5532, 0.653], ["O", "4e", 0.2601, 0.2527, 0.0363], ["O", "4e", 0.3729, 0.1528, 0.3225]], "relaxed_in": "r²SCAN+rVV10", "starting_structure": "a measured one from the Crystallography Open Database"}, "ground_state": {"method": "r²SCAN+rVV10", "program": "dft", "energy_above_hull_meV_per_atom": 44, "magnetic_order": "none"}, "notes_on_the_results": {"notes": ["Without the coupling, neither edge is a threefold level that lies clear of the other bands, so no split-off energy is given.", "The remaining notes are on the crystal's structure and ground state.", "Its volume ends 7% smaller than in the measured structure from which it began. The calculation leaves out thermal and zero-point expansion."]}, "run_times": {"this_property": ["r²SCAN single point (28 atoms, 40 k-points): 11 s on 4 vCPUs (Intel Xeon).", "r²SCAN single point (28 atoms, 180 k-points): 11 s on 16 vCPUs (Intel Xeon).", "r²SCAN single point with band energies (28 atoms, 40 k-points, bands at 92 k-points): 13 s on 16 vCPUs (Intel Xeon).", "r²SCAN single point with band energies (28 atoms, 40 k-points, bands at 10 k-points): 14 s on 4 vCPUs (Intel Xeon).", "r²SCAN+SOC single point with band energies (28 atoms, 40 k-points, with a search for the band edges over many further k-points): 16 s on 16 vCPUs (Intel Xeon).", "Together these used 12 vCPU-minutes."]}}